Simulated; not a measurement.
{"formula": "CaSO4", "space_group": "P6_222", "property": "lattice thermal conductivity", "of": {"temperature_K": 300}, "method": {"name": "the phonons' Boltzmann equation with three-phonon, four-phonon and isotope scattering, and wave-like tunnelling between branches, on forces from r²SCAN", "program": "The DFT code, phono3py 4.13 and FourPhonon 1.3, with our own scripts for the force constants", "known_error": "In our test of r²SCAN near 300 K on 44 crystals that are bonded in three dimensions, it lay typically 13% above single crystals' measured values and 50% above polycrystals', and one in ten was off by a factor of 2."}, "notes": ["The conductivity is a mean over directions, for the perfect lattice as it is at 0 K, whether or not that survives to this temperature.", "The force constants were fitted to the forces in 78 randomly displaced supercells, with Born charges found by perturbation theory with r²SCAN.", "The strongest bonds set the cubic forces' share, which says little of a loosely held atom.", "The carriers' medians are weighted by the heat that each mode carries, and that of the free path needn't be the product of the other two. These medians follow whichever modes still carry the heat, so more scattering can raise them.", "Branches are counted from the lowest at each wavevector.", "The phonons' mesh has 441 wavevectors, and a listed mode's share of the heat is that of all its equivalent wavevectors together. The modes nearest Γ also stand for the longer waves that the mesh misses, so their shares, and those of the lowest frequencies, depend on the mesh. The four-phonon rates are sampled at random, so the lifetime and share of a mode that is scattered mostly that way can be far off.", "Tunnelling between branches is in the conductivity, and is left out of the shares of the heat and of the medians.", "The grains' walls are taken to scatter every phonon. The values by axis within one grain have the bulk crystal's tunnelling.", "Wavevectors q are in the reciprocal axes of the conventional cell.", "The remaining notes are on the crystal's structure and ground state.", "A real form can lie above another if it is made at high pressure or temperature. DFT can also misrank two forms, as r²SCAN puts rutile above anatase, and hcp Co above bcc.", "The gap in r²SCAN is typically 20 to 30% too narrow, by our tests."], "caution": "Some of these results are doubtful; see the notes after them.", "values": {"conductivity_W_per_m_K": 2.8, "conductivity_by_axis_W_per_m_K": {"a": 2.3, "b": 2.3, "c": 3.6}, "isotopically_pure_conductivity_W_per_m_K": 2.8, "conductivity_in_100_nm_grains_W_per_m_K": 2.2, "conductivity_by_axis_within_one_100_nm_grain_W_per_m_K": {"a": 1.9, "b": 1.9, "c": 2.8}, "frequency_below_which_heat_is_carried_in_100_nm_grains_cm-1": {"50%": 64, "90%": 192}, "percent_of_heat_by_the_lowest_three_branches_in_100_nm_grains": 62, "lattice_thermal_diffusivity_mm2_per_s": 1.5, "isochoric_heat_capacity_MJ_per_m3_K": 1.85, "heat_carriers": {"median_free_path_nm": 15, "median_speed_km_per_s": 3.4, "median_lifetime_ps": 4.1, "percent_of_heat_capacity_that_carries_half_the_heat": 1.1}, "frequency_below_which_heat_is_carried_cm-1": {"50%": 61, "90%": 174}, "percent_of_heat_by_frequency_cm-1": {"0 to 25": 8, "25 to 50": 27, "50 to 75": 30, "75 to 100": 15, "100 to 125": 3, "125 to 150": 4, "150 to 175": 3, "175 to 200": 4, "200 to 225": 2, "over 225": 5}, "percent_of_heat_by_branch": {"1": 26, "2": 30, "3": 12, "4": 14, "5": 1, "6": 1, "7 to 54": 16}, "modes_that_carry_the_most_heat": [{"branch": 2, "at": "q = (1/7, 0, 0)", "equivalent_wavevectors": 6, "frequency_cm-1": 28, "speed_km_per_s": 3.5, "lifetime_ps": 46, "percent_of_heat": 10.0}, {"branch": 4, "at": "q = (1/7, 0, 1/9)", "equivalent_wavevectors": 12, "frequency_cm-1": 63, "speed_km_per_s": 6.0, "lifetime_ps": 6.8, "percent_of_heat": 7.1}, {"branch": 1, "at": "q = (0, 0, 1/9)", "equivalent_wavevectors": 2, "frequency_cm-1": 20, "speed_km_per_s": 3.5, "lifetime_ps": 78, "percent_of_heat": 4.2}, {"branch": 3, "at": "q = (1/7, 0, 0)", "equivalent_wavevectors": 6, "frequency_cm-1": 51, "speed_km_per_s": 6.1, "lifetime_ps": 6.0, "percent_of_heat": 4.0}, {"branch": 2, "at": "q = (0, 0, 1/9)", "equivalent_wavevectors": 2, "frequency_cm-1": 22, "speed_km_per_s": 3.5, "lifetime_ps": 72, "percent_of_heat": 3.9}, {"branch": 2, "at": "q = (1/7, 0, 1/9)", "equivalent_wavevectors": 12, "frequency_cm-1": 41, "speed_km_per_s": 4.0, "lifetime_ps": 5.8, "percent_of_heat": 2.7}, {"branch": 1, "at": "q = (2/7, 1/7, 1/9)", "equivalent_wavevectors": 24, "frequency_cm-1": 52, "speed_km_per_s": 3.9, "lifetime_ps": 3.6, "percent_of_heat": 2.3}, {"branch": 1, "at": "q = (1/7, 0, 1/9)", "equivalent_wavevectors": 12, "frequency_cm-1": 31, "speed_km_per_s": 2.6, "lifetime_ps": 11, "percent_of_heat": 2.3}], "heat_capacity_weighted_anharmonic_linewidth_percent_of_frequency": 2.9, "that_linewidth_without_four_phonon_scattering_percent": 1.8, "cubic_forces_at_classical_thermal_displacements_percent_of_harmonic": 13, "four_phonon_percent_of_heat_carrying_phonons_scattering": 16, "tunnelling_percent_of_conductivity": 16}, "measured": ["Measured on CaSO4 (anhydrite, Cmcm): thermal conductivity 5.61 W/(m K) (polycrystal, 293 K, natural aggregate, density 2.91 g/cm3, mean of 3).", "Measured on CaSO4 (anhydrite, Cmcm): thermal conductivity 4.76 W/(m K) (polycrystal, 298 K).", "Measured on CaSO4 (anhydrite, Cmcm): thermal conductivity 4.76 W/(m K) (polycrystal, 298 K, average over crystal orientations).", "Measured on CaSO4 (anhydrite, orthorhombic, Cmcm): thermal conductivity 5.6 W/(m K) (298 K, tensor component k11).", "Measured on CaSO4 (anhydrite, Cmcm): thermal conductivity 4.8 W/(m K) (approximate value for rock-forming mineral).", "Measured on CaSO4 (anhydrite, Cmcm): thermal conductivity 4.76 W/(m K) (polycrystal, 298 K, mineral aggregate, average over orientations)."], "structure": {"cell": {"a": 6.987, "c": 6.28}, "sites": [["Ca", "3c", 0.5, 0, 0], ["S", "3d", 0.5, 0, 0.5], ["O", "12k", 0.1363, 0.4472, 0.3082]], "relaxed_in": "r²SCAN", "starting_structure": "a measured one from the Crystallography Open Database"}, "ground_state": {"method": "r²SCAN", "program": "dft", "energy_above_hull_meV_per_atom": 13, "magnetic_order": "none"}, "notes_on_the_results": {"notes": ["The conductivity would be 22% higher without four-phonon scattering, and unchanged in the relaxation-time approximation.", "Our own correction for the longest sound waves, which phono3py's mesh samples poorly, gives 12% of the conductivity.", "Tunnelling isn't calculated again for the mean values without four-phonon scattering, with one isotope of each element and in grains, but is held at 0.45 W/(m K).", "By the fitted force constants, the lowest optical mode at Γ is 40 cm⁻¹, moving the atoms mostly perpendicular to c, with 56% of its kinetic energy on O, 29% on S and 15% on Ca; and the lowest mode of the waves that double the cell, at M, is 26 cm⁻¹, moving the atoms mostly perpendicular to c, with 50% of its kinetic energy on O, 25% on S and 25% on Ca. Under 40 cm⁻¹ the fit can be off by tens of cm⁻¹, and can hide a weak instability.", "The widths and the four-phonon share may be too high, and the conductivity too low, since the crystal has stiff bonds, with phonons up to 1230 cm⁻¹, and where such bonds swing, as in a molecular ion, this method can overstate four-phonon scattering.", "A separate calculation of its harmonic spectrum, by frozen waves, found no imaginary mode at its own wavevectors.", "The remaining notes are on the crystal's structure and ground state.", "The crystal lies 13 meV per atom above another structure of this formula, a measured one (COD 9017811) in space group Cmcm."]}, "run_times": {"this_property": ["Drawing of randomly displaced supercells: 2 s on 4 vCPUs (AMD EPYC).", "r²SCAN single point, 36 runs: from 13 s (54 atoms, 2 k-points) to 29 s (90 atoms, 2 k-points) on 4 vCPUs (AMD EPYC), summing to 13 min.", "r²SCAN single point, 46 runs: from 7 s (72 atoms, 4 k-points) to 29 s (54 atoms, 2×2×2 k-mesh) on 16 vCPUs, summing to 11 min.", "r²SCAN DFPT permittivity and Born charges with their ground state (18 atoms, 4×4×4 k-mesh, further k-points of its own for the field's response): 10 s on 16 vCPUs (AMD EPYC).", "phono3py and FourPhonon, phonon Boltzmann transport with three-phonon scattering and randomly sampled four-phonon processes, after a fit of force constants to given forces (18 atoms, 441 three-phonon q-points): 2.6 min on 16 vCPUs (Intel Xeon).", "Together these used 4.6 vCPU-hours."]}}